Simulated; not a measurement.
{"material": "amorphous SiO₂/largely crystalline HfO₂ with an oxide layer of 50% Lu and 50% Tl", "family": "dipole layers between amorphous silica and largely crystalline hafnia", "design": {"dopant": "Tl", "codopant": "Lu", "share": 50}, "added_cations_1e14_per_cm2": {"Lu": 3.63, "Tl": 3.63}, "method": "Learned potentials made this structure. NEP89 quenched the two films, and PET-MAD relaxed them, and then, with every mass set to 25 u, melted the middle of the stack at 5000 K, held it at 3200 K for 4.5 ps, cooled it to 1400 K in 9 ps and then to 100 K, and relaxed it. r²SCAN at 500 eV (PAW, Γ point, dipole correction) then relaxed it for up to 12 steps, towards 0.12 eV/Å. Atoms tagged 0 stayed where the potentials put them, and those tagged 2 moved as one body. The undoped stacks' and crystalline oxides' values were calculated beforehand in the DFT code, with the same PAW files. A threshold shift is the vacuum step of a blank, which is the same stack with a layer of HfO₂, less this stack's.", "check_against_measurements": "This method missed its check: for six elements, differences between mean shifts were 0.32 V off, where 0.25 was allowed and predicting no change gives 0.44. That supports a large change's direction, and not its size. The other quantities are unchecked. No measured shift was compared for Lu. No measured shift was compared for Tl.", "limits": "There is no silicon channel, gate metal or fixed charge, and the layer was put at the interface by hand. The potentials have no explicit long-range electrostatics. PET-MAD's energies favour large dipoles more than r²SCAN's do, so it probably exaggerates differences between layers. The slab's free faces can set its gap. The melt's height is fixed by an assumed volume for each oxide, which the added thickness mostly repeats.", "note": "This is one small glass. Its step scatters from glass to glass by 0.6 to 1.2 V, depending on the layer, so only the mean of many is a prediction. A state's shares are as the DFT code divides it among the atoms, and another division would give other shares.", "zero_of_the_shifts": "The blank only adds HfO₂ to HfO₂, which should shift nothing, yet its vacuum step lies 0.26 ± 0.05 V from that of the stack with no layer, for an unknown cause. So the zero of these shifts is unsure by about that much, and those from the blank were mostly more negative than the measured ones.", "threshold_shift_of_all_cells_V": {"mean": -0.734, "standard_error": 0.084, "cells": 125, "mean_from_the_stack_with_no_layer": -0.454}, "r2SCAN": {"vacuum_step_hafnia_less_silica_eV": -0.148, "slab_gap_eV": 3.846, "highest_filled_state_shares": {"O": 0.62, "Si": 0.0, "Hf": 0.02, "Lu": 0.05, "Tl": 0.3}, "lowest_empty_state_shares": {"O": 0.38, "Si": 0.03, "Hf": 0.05, "Lu": 0.14, "Tl": 0.41}, "threshold_shift_V": -1.554, "largest_force_left_eV_per_angstrom": 0.116, "dopants": {"Lu": {"effective_coordination_number": 4.87, "oxygen_bond_angstrom": 2.166, "share_of_its_oxygens_on_Si": 0.28, "share_of_its_oxygens_on_Hf": 0.72}, "Tl": {"effective_coordination_number": 3.59, "oxygen_bond_angstrom": 2.629, "share_of_its_oxygens_on_Si": 0.5, "share_of_its_oxygens_on_Hf": 0.44}}, "Si_O_Si_bridges": 45, "oxygens_on_one_Si": 6, "O_O_bonds": 0}, "structure_from_the_learned_potentials": {"cell_angstrom": [10.5, 10.5, 29.0], "elements": "O O O O O Si Si Si Si O Si Si O O O O O O O O Si Si O O Si Si O O O O Si O O Si Si O O Si O O Si Si Si Si O Si O O O O O O Si Si O O O Si O O O O O Si O O O O O Si O O Hf O Hf Hf Hf Hf O O O O O O O O O O O Hf O O O O O O O O O O O O O O Hf Hf Hf O O O O O Hf Hf Hf O O O O O Hf Hf Hf Hf Hf Hf O Hf O Hf Hf O O O O O Hf Hf O O Hf O O O Lu O Tl Lu O Tl O O Lu O Tl Tl O O Lu O", "tags": "0110100111100100111001010110001111000011111110111000011100000000001110012211112111212112212221211212122112122121212112121221222211221111212221121111111111111111", "positions_angstrom": [[1.5, 6.109, 8.582], [0.201, 2.284, 11.441], [9.048, 6.456, 12.594], [9.453, 1.032, 5.256], [7.971, 8.147, 11.387], [4.208, 8.184, 6.261], [9.647, 2.476, 6.05], [8.566, 6.638, 11.008], [8.401, 7.954, 13.01], [3.577, 9.3, 10.441], [7.565, 4.166, 9.552], [3.072, 6.487, 8.449], [7.533, 4.379, 7.952], [3.827, 4.95, 12.276], [8.498, 3.562, 5.637], [2.8, 2.696, 7.575], [2.217, 1.723, 9.847], [1.845, 4.353, 10.727], [1.747, 9.46, 12.31], [9.347, 2.106, 7.614], [7.524, 4.675, 6.365], [2.833, 5.607, 11.15], [7.769, 8.031, 7.694], [2.737, 2.542, 12.307], [6.704, 9.218, 7.724], [0.353, 7.204, 8.918], [9.057, 1.109, 14.8], [3.265, 4.152, 5.49], [8.193, 6.123, 5.981], [9.105, 8.671, 5.454], [1.732, 2.73, 11.04], [5.418, 2.746, 12.428], [9.235, 0.768, 9.764], [6.327, 2.059, 11.271], [9.963, 10.041, 5.767], [0.976, 9.902, 5.248], [5.645, 8.907, 6.539], [2.952, 1.328, 8.439], [5.647, 0.6, 10.955], [3.976, 3.468, 14.499], [9.395, 10.004, 15.016], [2.136, 8.604, 11.032], [9.229, 2.076, 10.755], [3.998, 3.423, 12.911], [9.782, 6.633, 9.968], [2.338, 2.895, 6.018], [7.906, 1.861, 11.716], [3.706, 6.252, 9.931], [7.482, 5.565, 10.419], [3.351, 7.867, 7.614], [0.69, 3.065, 5.886], [9.98, 10.101, 7.389], [4.397, 5.188, 6.128], [4.852, 10.17, 9.858], [5.882, 9.145, 9.142], [1.601, 5.102, 18.073], [5.934, 4.643, 5.925], [2.359, 10.478, 5.863], [3.961, 5.355, 7.697], [3.424, 9.337, 5.441], [2.252, 0.192, 7.495], [2.692, 1.472, 5.268], [4.458, 0.77, 8.703], [8.807, 7.499, 6.587], [10.143, 7.243, 7.45], [4.354, 6.725, 5.514], [1.148, 8.436, 9.696], [8.973, 3.474, 9.972], [6.384, 3.124, 10.015], [9.003, 0.622, 8.171], [7.481, 0.161, 7.741], [2.18, 7.022, 11.666], [3.957, 4.98, 23.324], [5.107, 3.229, 23.748], [8.19, 8.47, 19.588], [5.581, 3.282, 18.435], [0.259, 6.724, 18.528], [0.323, 10.095, 18.175], [10.357, 3.239, 23.752], [4.212, 1.631, 17.896], [5.664, 6.624, 16.322], [1.563, 3.226, 20.028], [2.665, 3.237, 23.699], [9.348, 6.735, 19.987], [5.427, 4.98, 21.935], [6.333, 2.789, 16.258], [1.58, 8.427, 18.057], [5.426, 8.482, 21.932], [10.353, 10.238, 23.747], [5.5, 10.191, 18.461], [7.911, 10.236, 23.698], [7.953, 8.486, 21.741], [5.428, 1.484, 21.93], [5.771, 0.134, 16.321], [2.662, 10.234, 23.695], [1.512, 10.194, 19.982], [9.313, 3.203, 19.784], [2.706, 1.489, 21.74], [1.547, 6.757, 20.104], [2.704, 8.488, 21.735], [4.117, 8.636, 14.589], [5.104, 10.232, 23.745], [5.102, 6.73, 23.747], [9.544, 5.136, 17.998], [5.532, 6.699, 18.347], [1.292, 10.239, 22.222], [2.828, 1.518, 19.556], [7.955, 4.985, 21.743], [10.353, 6.735, 23.748], [4.08, 3.198, 19.852], [7.91, 6.739, 23.698], [4.026, 10.307, 19.818], [6.545, 3.233, 22.223], [8.262, 1.481, 19.679], [1.295, 3.239, 22.224], [6.787, 1.403, 18.321], [6.824, 6.751, 20.035], [7.957, 1.488, 21.742], [6.815, 10.161, 20.102], [7.914, 3.236, 23.7], [2.945, 4.951, 19.584], [3.954, 8.482, 23.321], [9.205, 8.485, 23.326], [8.231, 4.996, 19.627], [6.541, 6.732, 22.223], [9.208, 4.985, 23.327], [2.66, 6.737, 23.691], [3.96, 1.482, 23.323], [4.036, 6.716, 19.781], [7.646, 1.224, 16.369], [6.543, 10.234, 22.222], [0.176, 8.488, 21.936], [6.803, 3.247, 20.093], [2.7, 0.86, 14.901], [0.334, 9.842, 15.781], [4.337, 4.898, 18.007], [9.208, 1.488, 23.327], [2.935, 8.489, 19.58], [0.178, 1.491, 21.936], [2.706, 4.982, 21.738], [1.29, 6.736, 22.22], [4.335, 8.521, 18.013], [6.843, 4.954, 18.168], [0.176, 4.986, 21.934], [6.011, 8.558, 15.613], [6.786, 8.52, 18.094], [5.118, 7.688, 12.387], [0.27, 3.299, 18.263], [9.584, 8.357, 18.047], [3.352, 5.926, 15.62], [9.245, 1.5, 17.646], [9.368, 10.274, 19.648], [2.218, 9.48, 14.375], [7.107, 7.856, 13.93], [0.935, 2.372, 15.076], [7.525, 5.056, 15.611], [8.084, 9.669, 15.922], [1.434, 1.392, 18.025], [4.38, 1.732, 15.765], [9.428, 9.049, 13.658]]}, "structure_after_r2SCAN": {"cell_angstrom": [10.5, 10.5, 29.0], "elements": "O O O O O Si Si Si Si O Si Si O O O O O O O O Si Si O O Si Si O O O O Si O O Si Si O O Si O O Si Si Si Si O Si O O O O O O Si Si O O O Si O O O O O Si O O O O O Si O O Hf O Hf Hf Hf Hf O O O O O O O O O O O Hf O O O O O O O O O O O O O O Hf Hf Hf O O O O O Hf Hf Hf O O O O O Hf Hf Hf Hf Hf Hf O Hf O Hf Hf O O O O O Hf Hf O O Hf O O O Lu O Tl Lu O Tl O O Lu O Tl Tl O O Lu O", "tags": "0110100111100100111001010110001111000011111110111000011100000000001110012211112111212112212221211212122112122121212112121221222211221111212221121111111111111111", "positions_angstrom": [[1.5, 6.109, 8.582], [0.177, 2.24, 11.45], [9.066, 6.261, 12.498], [9.453, 1.032, 5.256], [8.007, 7.999, 11.308], [4.208, 8.184, 6.261], [9.647, 2.476, 6.05], [8.558, 6.485, 10.938], [8.425, 7.752, 12.92], [3.522, 9.266, 10.37], [7.538, 4.078, 9.53], [3.072, 6.487, 8.449], [7.533, 4.379, 7.952], [3.774, 4.902, 12.265], [8.498, 3.562, 5.637], [2.8, 2.696, 7.575], [2.172, 1.699, 9.818], [1.803, 4.316, 10.703], [1.71, 9.433, 12.261], [9.347, 2.106, 7.614], [7.524, 4.675, 6.365], [2.791, 5.566, 11.133], [7.769, 8.031, 7.694], [2.719, 2.488, 12.258], [6.704, 9.218, 7.724], [0.326, 7.162, 8.917], [9.094, 0.864, 14.642], [3.265, 4.152, 5.49], [8.193, 6.123, 5.981], [9.105, 8.671, 5.454], [1.697, 2.697, 11.018], [5.389, 2.729, 12.36], [9.235, 0.732, 9.762], [6.298, 1.994, 11.241], [9.963, 10.041, 5.767], [0.976, 9.902, 5.248], [5.645, 8.907, 6.539], [2.952, 1.328, 8.439], [5.603, 0.536, 10.967], [3.939, 3.335, 14.459], [9.419, 9.77, 14.884], [2.094, 8.57, 10.999], [9.206, 2.022, 10.77], [3.966, 3.367, 12.875], [9.755, 6.47, 9.882], [2.338, 2.895, 6.018], [7.87, 1.801, 11.708], [3.69, 6.208, 9.927], [7.42, 5.458, 10.395], [3.351, 7.867, 7.614], [0.69, 3.065, 5.886], [9.98, 10.101, 7.389], [4.397, 5.188, 6.128], [4.818, 10.134, 9.842], [5.864, 9.128, 9.125], [1.561, 4.784, 17.869], [5.934, 4.643, 5.925], [2.359, 10.478, 5.863], [3.961, 5.355, 7.697], [3.424, 9.337, 5.441], [2.252, 0.192, 7.495], [2.692, 1.472, 5.268], [4.458, 0.77, 8.703], [8.807, 7.499, 6.587], [10.143, 7.243, 7.45], [4.354, 6.725, 5.514], [1.064, 8.411, 9.698], [8.949, 3.406, 9.965], [6.374, 3.002, 9.941], [9.003, 0.622, 8.171], [7.481, 0.161, 7.741], [2.127, 6.982, 11.622], [3.916, 4.66, 23.122], [5.066, 2.909, 23.547], [8.148, 8.159, 19.384], [5.545, 2.983, 18.264], [0.214, 6.411, 18.324], [0.284, 9.796, 18.009], [10.316, 2.918, 23.551], [4.19, 1.32, 17.721], [5.602, 6.314, 16.133], [1.531, 2.917, 19.832], [2.624, 2.916, 23.498], [9.312, 6.42, 19.783], [5.386, 4.66, 21.733], [6.339, 2.514, 16.049], [1.543, 8.117, 17.858], [5.385, 8.162, 21.73], [10.312, 9.917, 23.546], [5.458, 9.901, 18.278], [7.87, 9.916, 23.496], [7.912, 8.165, 21.539], [5.387, 1.163, 21.728], [5.758, -0.13, 16.126], [2.621, 9.913, 23.493], [1.472, 9.878, 19.786], [9.282, 2.899, 19.61], [2.665, 1.168, 21.538], [1.508, 6.438, 19.894], [2.663, 8.167, 21.534], [4.143, 8.42, 14.43], [5.063, 9.912, 23.543], [5.06, 6.41, 23.545], [9.493, 4.817, 17.795], [5.488, 6.387, 18.171], [1.251, 9.918, 22.02], [2.796, 1.21, 19.367], [7.914, 4.664, 21.541], [10.312, 6.414, 23.547], [4.051, 2.889, 19.669], [7.869, 6.418, 23.496], [3.984, 10.004, 19.626], [6.504, 2.912, 22.021], [8.235, 1.176, 19.496], [1.254, 2.918, 22.022], [6.768, 1.104, 18.127], [6.788, 6.447, 19.826], [7.916, 1.168, 21.54], [6.769, 9.843, 19.894], [7.873, 2.916, 23.498], [2.899, 4.642, 19.392], [3.913, 8.161, 23.119], [9.164, 8.165, 23.124], [8.197, 4.685, 19.432], [6.5, 6.412, 22.022], [9.167, 4.664, 23.125], [2.619, 6.417, 23.489], [3.919, 1.162, 23.122], [3.995, 6.409, 19.581], [7.628, 0.957, 16.196], [6.502, 9.913, 22.021], [0.135, 8.167, 21.734], [6.774, 2.932, 19.894], [2.686, 0.657, 14.75], [0.34, 9.581, 15.67], [4.293, 4.588, 17.824], [9.167, 1.167, 23.125], [2.893, 8.18, 19.379], [0.137, 1.171, 21.734], [2.664, 4.662, 21.536], [1.249, 6.416, 22.018], [4.3, 8.226, 17.825], [6.802, 4.645, 17.975], [0.135, 4.666, 21.732], [6.025, 8.281, 15.513], [6.752, 8.218, 17.866], [5.133, 7.586, 12.293], [0.232, 2.978, 18.087], [9.541, 8.052, 17.856], [3.258, 5.693, 15.566], [9.234, 1.198, 17.484], [9.323, 9.961, 19.471], [2.227, 9.252, 14.305], [7.127, 7.62, 13.82], [0.888, 2.18, 14.862], [7.483, 4.797, 15.447], [8.096, 9.422, 15.758], [1.41, 1.08, 17.838], [4.379, 1.482, 15.603], [9.475, 8.822, 13.535]]}, "run_times": ["melt and quench of 2 cells with the learned potential PET-MAD, 64 runs (160 atoms): 1,968 to 5,215 s each on 4 vCPUs (AMD EPYC, Intel Xeon).", "r²SCAN relaxation, 125 runs (160 atoms): 128 to 1,288 s each on 16 vCPUs (AMD EPYC, Intel Xeon).", "HSE06 single point, 4 runs (160 atoms): 514 to 918 s each on 16 vCPUs (AMD EPYC, Intel Xeon)."]}